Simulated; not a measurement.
{"material": "Rh(111) on LiYF₄(112) (scheelite structure)", "family": "metal films on oxides and halides", "design": {"metal": "Rh(111)", "substrate": "LiYF4(112)"}, "interface": "Rh(111) on LiYF₄(112) (scheelite structure)", "metal_structure": "fcc", "model": "A clean film on a clean face, at 0 K. It is strained to a common cell with at least six of its atoms to a layer, and never to a smaller one or a multiple of that, even where the two lattices match, so it usually meets the face at many different sites. The work of adhesion is the work to part them, or twice the metal's surface energy if that is less. The contact angle follows from it by the Young–Dupré equation.", "method": "r²SCAN+rVV10 with PAW at 450 eV, in the DFT code. The learned potential PET-MAD searched for the face's reconstruction and the film's placing, and DFT relaxed the lowest that it found, with the ceramic's lower half held and the film's outer layers rigid. There is no dipole correction. Each material's crystal and surface energy, and an insulator's band edges, were calculated once beforehand, and aren't among this design's timed runs.", "check_against_measurements": {"summary": "The work of adhesion was compared with published wetting, mostly read at second hand (Harding 1970, Ogino 1973, Li 1992, Gladkikh 2015, and others). Nearly all is of liquid drops, whose works were divided by 0.78, the median ratio of the liquids' measured tensions to the calculated surface energies. On 46 pairs, changes were 0.73 J/m² off, against 0.84 for predicting none, but changes of substrate alone were no better than predicting none, and Fe, Co and Ni on silica came out about 1 J/m² too low. So the least change is supported only for a change of metal. A single contact angle, fitted to all pairs, does better, at 0.60. Pairs that reacted in the laboratory were left out, though some are allowed here, such as Ti on MgO. The angle was not scored, and the height and the barrier are unchecked. Three pairs that were found later, on Y₂O₃ and BaTiO₃, were missed by 0.4 to 0.6 J/m², and leave those figures nearly as they are. Only 16 of the listed crystals were compared, so the rest are unchecked, as are films of Sb, Bi and compounds.", "properties": {"work of adhesion": {"bar": "missed, with an error in a change of 0.73 J/m² where at most 0.45 was allowed, and 73% of signs right where 80% were needed", "least_change_taken_as_resolved": "0.8 J/m²"}}, "failed": {"a work of adhesion's change between two substrates": "an error in a change of 0.68 J/m², against a bar of 0.45 and 0.60 for predicting no change"}}, "work_of_adhesion_J_per_m2": 0.58, "work_to_part_J_per_m2": 0.58, "work_to_part_before_sides_relax_J_per_m2": 0.72, "work_to_part_by_PET_MAD_J_per_m2": 0.33, "given_back_as_sides_relax_J_per_m2": {"film": 0.02, "ceramic": 0.11}, "contact_angle_degrees": 141, "metal_surface_energy_J_per_m2": 2.67, "ceramic_surface_energy_mean_of_both_faces_J_per_m2": 0.75, "first_layer_above_highest_ceramic_atom_angstrom": 2.15, "first_layer_to_nearest_ceramic_atom": {"Rh–F": {"least_angstrom": 2.21, "mean_angstrom": 2.87, "film_atoms": 15, "film_atoms_near_the_least": 5, "near_means_within_angstrom": 0.35}, "Rh–Li": {"least_angstrom": 3.25, "mean_angstrom": 3.83, "film_atoms": 15, "film_atoms_near_the_least": 5, "near_means_within_angstrom": 0.35}, "Rh–Y": {"least_angstrom": 3.34, "mean_angstrom": 3.84, "film_atoms": 15, "film_atoms_near_the_least": 8, "near_means_within_angstrom": 0.35}}, "in_the_top_angstrom_of_a_cell_of_the_bare_face": "4 F", "area_angstrom2": 93.8, "film_principal_strains": [0.0434, -0.035], "angle_as_laid_between_film_shortest_in_plane_bond_and_face_shortest_repeat_degrees": 0.0, "k_mesh": [3, 3, 1], "electron_barrier_with_HSE06_edges_eV": 4.56, "ceramic_HSE06_gap_on_its_mesh_eV": 10.41, "barrier_range_over_the_middle_atoms_eV": 0.6, "barrier_definition": "The bulk's HSE06 conduction edge, lined up on the electrostatic potential at the slab's middle atoms, less the slab's r²SCAN+rVV10 Fermi level. The range is the span of those atoms' line-ups. That span is between single sites of a thin, relaxed slab, and isn't the mean's error. In 173 test designs the innermost atoms alone moved the mean by at most about 0.25 eV.", "bulk_HSE06_and_r2SCAN_edges_seconds_on_16_CPUs": 134, "crystals": ["LiYF₄ is indexed in I41/a, with a = 5.135 Å, c = 10.692 Å, as DFT relaxed it. It started from the Crystallography Open Database's entry 2001129, which PET-MAD relaxed first."], "structure_relaxed_by_PET_MAD": {"cell_angstrom": [[-7.261, 6.462, 0.0], [-7.261, -6.462, 0.0], [0.0, 0.0, 27.91]], "elements": ["F", "F", "F", "F", "F", "F", "F", "F", "Li", "Li", "Li", "Li", "Y", "Y", "Y", "Y", "F", "F", "F", "F", "F", "F", "F", "F", "F", "F", "F", "F", "F", "F", "F", "F", "Li", "Li", "Li", "Li", "Y", "Y", "Y", "Y", "F", "F", "F", "F", "F", "F", "F", "F", "F", "F", "F", "F", "F", "F", "F", "F", "Li", "Li", "Li", "Li", "Y", "Y", "Y", "Y", "F", "F", "F", "F", "F", "F", "F", "F", "Rh", "Rh", "Rh", "Rh", "Rh", "Rh", "Rh", "Rh", "Rh", "Rh", "Rh", "Rh", "Rh", "Rh", "Rh", "Rh", "Rh", "Rh", "Rh", "Rh", "Rh", "Rh", "Rh", "Rh", "Rh", "Rh", "Rh", "Rh", "Rh", "Rh", "Rh", "Rh", "Rh", "Rh", "Rh", "Rh", "Rh", "Rh", "Rh", "Rh", "Rh", "Rh", "Rh", "Rh", "Rh", "Rh", "Rh", "Rh", "Rh", "Rh", "Rh", "Rh", "Rh", "Rh", "Rh", "Rh", "Rh", "Rh", "Rh", "Rh"], "positions_angstrom": [[-1.198, 0.809, 5.5], [-8.459, 0.809, 5.5], [-5.635, 1.029, 5.938], [-12.896, 1.029, 5.938], [-10.982, -1.295, 5.834], [-3.721, -1.295, 5.834], [-7.106, 4.51, 6.214], [-7.106, -1.952, 6.214], [-12.624, -0.77, 6.499], [-5.363, -0.77, 6.499], [-3.734, 2.269, 6.659], [-10.995, 2.269, 6.659], [-9.093, -0.933, 6.69], [-1.832, -0.933, 6.69], [-7.234, -4.217, 6.705], [-7.234, 2.245, 6.705], [-9.295, -3.234, 6.669], [-9.295, 3.228, 6.669], [-5.236, 2.961, 7.533], [-5.236, -3.502, 7.533], [-3.098, 0.779, 7.56], [-10.359, 0.779, 7.56], [-7.612, -6.054, 7.892], [-7.612, 0.409, 7.892], [-12.287, -1.01, 8.483], [-5.026, -1.01, 8.483], [-9.491, -1.293, 8.842], [-2.23, -1.293, 8.842], [-7.491, -3.393, 8.804], [-7.491, 3.07, 8.804], [-3.422, 2.619, 9.544], [-10.683, 2.619, 9.544], [-9.077, -2.888, 9.684], [-9.077, 3.574, 9.684], [-7.261, -6.119, 9.683], [-7.261, 0.343, 9.683], [-5.446, 3.574, 9.684], [-5.446, -2.888, 9.684], [-3.631, 0.343, 9.683], [-10.892, 0.343, 9.683], [-5.657, 1.301, 9.841], [-12.921, 1.311, 9.847], [-1.604, 0.785, 10.614], [-8.877, 0.809, 10.593], [-6.86, 5.185, 10.518], [-6.841, -1.264, 10.568], [-11.323, -1.526, 10.9], [-4.041, -1.505, 10.891], [-8.622, -3.074, 11.516], [-8.718, 3.407, 11.512], [-5.924, 3.129, 11.841], [-5.821, -3.27, 11.883], [-3.848, 1.08, 11.896], [-11.149, 0.96, 11.901], [-7.084, 0.631, 12.658], [-7.018, -5.868, 12.658], [-5.454, 1.523, 12.707], [-12.651, 1.626, 12.806], [-10.908, -1.721, 12.762], [-3.672, -1.77, 12.765], [-9.102, -4.91, 12.747], [-9.146, 1.54, 12.725], [-7.196, -1.648, 12.716], [-7.247, 4.809, 12.642], [-9.257, -0.733, 12.956], [-2.017, -0.726, 12.966], [-12.563, -1.361, 13.585], [-5.245, -1.062, 13.49], [-3.16, 3.129, 13.565], [-10.625, 2.951, 13.513], [-7.626, -3.567, 13.785], [-7.777, 3.002, 13.791], [-12.783, 3.556, 15.967], [-10.416, 2.266, 15.864], [-15.234, 7.416, 15.928], [-12.812, 6.144, 15.855], [-15.222, 2.259, 15.923], [-12.792, 0.98, 15.946], [-10.336, -0.31, 15.912], [-15.211, 4.868, 15.965], [-17.632, 0.96, 15.922], [-15.209, -0.319, 15.895], [-12.802, -1.607, 15.855], [-17.644, 3.549, 15.852], [-10.371, 4.857, 15.973], [-15.232, -2.898, 15.928], [-20.019, 2.254, 15.953], [-13.646, 4.851, 18.083], [-11.223, 3.565, 18.094], [-8.813, 2.262, 18.069], [-13.62, 7.426, 18.053], [-16.091, 3.562, 18.078], [-13.636, 2.264, 18.088], [-11.204, 0.978, 18.047], [-16.063, 6.148, 18.081], [-18.478, 2.266, 18.077], [-16.042, 0.99, 18.046], [-13.634, -0.325, 18.066], [-18.478, 4.844, 18.043], [-18.479, -0.317, 18.083], [-16.034, -1.618, 18.051], [-13.626, -2.896, 18.055], [-14.495, 6.144, 20.223], [-12.075, 4.852, 20.223], [-9.654, 3.559, 20.223], [-7.234, 2.267, 20.223], [-16.916, 4.852, 20.223], [-14.495, 3.559, 20.223], [-12.075, 2.267, 20.223], [-9.654, 0.974, 20.223], [-19.336, 3.559, 20.223], [-16.916, 2.267, 20.223], [-14.495, 0.974, 20.223], [-12.075, -0.318, 20.223], [-19.336, 0.974, 20.223], [-16.916, -0.318, 20.223], [-14.495, -1.611, 20.223], [-12.882, 3.559, 22.41], [-10.461, 2.267, 22.41], [-15.302, 7.437, 22.41], [-12.882, 6.144, 22.41], [-15.302, 2.267, 22.41], [-12.882, 0.974, 22.41], [-10.461, -0.318, 22.41], [-15.302, 4.852, 22.41], [-17.723, 0.974, 22.41], [-15.302, -0.318, 22.41], [-12.882, -1.611, 22.41], [-17.723, 3.559, 22.41], [-10.461, 4.852, 22.41], [-15.302, -2.903, 22.41], [-20.143, 2.267, 22.41]]}, "structure_relaxed_by_DFT": {"cell_angstrom": [[-7.261, 6.462, 0.0], [-7.261, -6.462, 0.0], [0.0, 0.0, 27.91]], "elements": ["F", "F", "F", "F", "F", "F", "F", "F", "Li", "Li", "Li", "Li", "Y", "Y", "Y", "Y", "F", "F", "F", "F", "F", "F", "F", "F", "F", "F", "F", "F", "F", "F", "F", "F", "Li", "Li", "Li", "Li", "Y", "Y", "Y", "Y", "F", "F", "F", "F", "F", "F", "F", "F", "F", "F", "F", "F", "F", "F", "F", "F", "Li", "Li", "Li", "Li", "Y", "Y", "Y", "Y", "F", "F", "F", "F", "F", "F", "F", "F", "Rh", "Rh", "Rh", "Rh", "Rh", "Rh", "Rh", "Rh", "Rh", "Rh", "Rh", "Rh", "Rh", "Rh", "Rh", "Rh", "Rh", "Rh", "Rh", "Rh", "Rh", "Rh", "Rh", "Rh", "Rh", "Rh", "Rh", "Rh", "Rh", "Rh", "Rh", "Rh", "Rh", "Rh", "Rh", "Rh", "Rh", "Rh", "Rh", "Rh", "Rh", "Rh", "Rh", "Rh", "Rh", "Rh", "Rh", "Rh", "Rh", "Rh", "Rh", "Rh", "Rh", "Rh", "Rh", "Rh", "Rh", "Rh", "Rh", "Rh"], "positions_angstrom": [[-1.198, 0.809, 5.5], [-8.459, 0.809, 5.5], [-5.635, 1.029, 5.938], [-12.896, 1.029, 5.938], [-10.982, -1.295, 5.834], [-3.721, -1.295, 5.834], [-7.106, 4.51, 6.214], [-7.106, -1.952, 6.214], [-12.624, -0.77, 6.499], [-5.363, -0.77, 6.499], [-3.734, 2.269, 6.659], [-10.995, 2.269, 6.659], [-9.093, -0.933, 6.69], [-1.832, -0.933, 6.69], [-7.234, -4.217, 6.705], [-7.234, 2.245, 6.705], [-9.295, -3.234, 6.669], [-9.295, 3.228, 6.669], [-5.236, 2.961, 7.533], [-5.236, -3.502, 7.533], [-3.098, 0.779, 7.56], [-10.359, 0.779, 7.56], [-7.612, -6.054, 7.892], [-7.612, 0.409, 7.892], [-12.287, -1.01, 8.483], [-5.026, -1.01, 8.483], [-9.491, -1.293, 8.842], [-2.23, -1.293, 8.842], [-7.491, -3.393, 8.804], [-7.491, 3.07, 8.804], [-3.422, 2.619, 9.544], [-10.683, 2.619, 9.544], [-9.077, -2.888, 9.684], [-9.077, 3.574, 9.684], [-7.261, -6.119, 9.683], [-7.261, 0.343, 9.683], [-5.446, 3.574, 9.684], [-5.446, -2.888, 9.684], [-3.631, 0.343, 9.683], [-10.892, 0.343, 9.683], [-5.656, 1.303, 9.811], [-12.92, 1.313, 9.803], [-1.611, 0.807, 10.561], [-8.891, 0.823, 10.551], [-6.863, 5.179, 10.487], [-6.849, -1.263, 10.539], [-11.332, -1.524, 10.885], [-4.039, -1.509, 10.864], [-8.639, -3.07, 11.485], [-8.7, 3.4, 11.472], [-5.929, 3.124, 11.82], [-5.856, -3.264, 11.842], [-3.859, 1.087, 11.857], [-11.174, 0.975, 11.861], [-7.131, 0.65, 12.588], [-7.028, -5.866, 12.562], [-5.482, 1.487, 12.671], [-12.689, 1.65, 12.763], [-10.926, -1.721, 12.759], [-3.694, -1.741, 12.741], [-9.109, -4.906, 12.709], [-9.176, 1.563, 12.694], [-7.246, -1.638, 12.695], [-7.256, 4.816, 12.622], [-9.295, -0.716, 12.876], [-2.025, -0.723, 12.875], [-12.584, -1.377, 13.57], [-5.289, -1.027, 13.4], [-3.139, 3.142, 13.551], [-10.651, 2.974, 13.459], [-7.62, -3.595, 13.741], [-7.826, 3.043, 13.773], [-12.757, 3.554, 15.967], [-10.385, 2.276, 15.888], [-15.198, 7.411, 15.938], [-12.782, 6.13, 15.866], [-15.179, 2.269, 15.909], [-12.767, 0.98, 15.944], [-10.327, -0.312, 15.929], [-15.186, 4.87, 15.96], [-17.605, 0.955, 15.929], [-15.195, -0.317, 15.924], [-12.77, -1.6, 15.856], [-17.62, 3.542, 15.864], [-10.343, 4.861, 15.96], [-15.195, -2.914, 15.926], [-20.014, 2.248, 15.953], [-13.63, 4.85, 18.086], [-11.201, 3.561, 18.096], [-8.804, 2.261, 18.067], [-13.617, 7.435, 18.074], [-16.069, 3.559, 18.072], [-13.628, 2.263, 18.094], [-11.201, 0.97, 18.072], [-16.05, 6.144, 18.104], [-18.461, 2.266, 18.079], [-16.039, 0.984, 18.06], [-13.627, -0.326, 18.07], [-18.469, 4.844, 18.046], [-18.479, -0.32, 18.086], [-16.026, -1.619, 18.071], [-13.616, -2.902, 18.059], [-14.486, 6.142, 20.213], [-12.066, 4.85, 20.213], [-9.646, 3.558, 20.213], [-7.225, 2.265, 20.213], [-16.907, 4.85, 20.213], [-14.486, 3.558, 20.213], [-12.066, 2.265, 20.213], [-9.646, 0.973, 20.213], [-19.327, 3.558, 20.213], [-16.907, 2.265, 20.213], [-14.486, 0.973, 20.213], [-12.066, -0.32, 20.213], [-19.327, 0.973, 20.213], [-16.907, -0.32, 20.213], [-14.486, -1.612, 20.213], [-12.873, 3.557, 22.4], [-10.452, 2.265, 22.4], [-15.293, 7.435, 22.4], [-12.873, 6.142, 22.4], [-15.293, 2.265, 22.4], [-12.873, 0.972, 22.4], [-10.452, -0.32, 22.4], [-15.293, 4.85, 22.4], [-17.714, 0.972, 22.4], [-15.293, -0.32, 22.4], [-12.873, -1.612, 22.4], [-17.714, 3.557, 22.4], [-10.452, 4.85, 22.4], [-15.293, -2.905, 22.4], [-20.134, 2.265, 22.4]]}, "run_times": ["search of a film's placings with PET-MAD (132 atoms): 100 s on 16 vCPUs (AMD EPYC).", "r²SCAN+rVV10 relaxation of a slab, 5 runs (60 to 132 atoms): 38 to 239 s each on 16 vCPUs (AMD EPYC, Intel Xeon).", "r²SCAN+rVV10 levels of a slab (132 atoms): 102 s on 16 vCPUs (Intel Xeon)."]}